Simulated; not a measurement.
{"formula": "HgCd3Br8", "space_group": "R-3m", "property": "effective masses", "method": {"name": "r²SCAN+rVV10 without spin–orbit coupling or phonons, as the bare bands' conductivity masses, averaged over each edge's carriers at 300 K", "program": "The DFT code and BoltzTraP2 26.3.1", "known_error": "In our tests against HSE06 with spin–orbit coupling, r²SCAN's mean masses were 8% off for the electrons of 12 semiconductors and 13% off for the holes of nine, which were mostly too light."}, "notes": ["A carrier's mass is the harmonic mean over directions.", "The distance to the next band is the least at one k-point, among the states within 0.1 eV of the edge.", "Spin–orbit coupling on its heavy atoms can change the masses markedly.", "Spin–orbit coupling splits a degenerate valence top, and can make the holes' density-of-states mass lighter.", "The remaining notes are on the crystal's structure and ground state.", "The gap of a halide in r²SCAN+rVV10 is typically 25 to 35% too narrow, by our tests."], "values": {"electron_mass_mₑ": 0.4, "electron_masses_by_direction_mₑ": {"in the ab plane": 0.38, "along c": 0.43}, "electron_density_of_states_mass_mₑ": 0.38, "effective_density_of_conduction_states_at_300_K_per_cm3": 6e+18, "conduction_bottom_at": "Γ", "distance_to_the_next_conduction_band_eV": 1.08, "hole_mass_mₑ": 1.9, "hole_masses_by_direction_mₑ": {"in the ab plane": 2.0, "along c": 1.6}, "hole_density_of_states_mass_mₑ": 4.6, "effective_density_of_valence_states_at_300_K_per_cm3": 2.5e+20, "valence_top_at": "Γ", "distance_to_the_next_valence_band_eV": 0.0}, "structure": {"cell": {"a": 7.99, "c": 18.865}, "sites": [["Hg", "3a", 0, 0, 0], ["Cd", "9e", 0.5, 0, 0], ["Br", "6c", 0, 0, 0.2504], ["Br", "18h", 0.1645, 0.8355, 0.5832]], "relaxed_in": "r²SCAN+rVV10", "starting_structure": "a calculated one from the Alexandria database"}, "ground_state": {"method": "r²SCAN+rVV10", "program": "dft", "energy_above_hull_meV_per_atom": 6, "magnetic_order": "none"}, "notes_on_the_results": {"notes": ["Two bands meet at the valence top, to within 5 meV.", "The remaining notes are on the crystal's structure and ground state.", "The crystal's relaxation began in space group C2/m with 12 atoms in the primitive cell, and ended within 0.03 Å of the higher symmetry of space group R-3m."]}, "run_times": {"this_property": ["r²SCAN+rVV10 single point with band energies, 6 runs (12 atoms, 3×3×3 k-mesh): from 10 s (bands at 50 k-points) to 21 s (bands at 320 k-points) on 16 vCPUs (Intel Xeon), summing to 99 s.", "BoltzTraP2, band interpolation and Boltzmann transport (12 atoms, 10 bands, 669 irreducible k-points): 36 s on 4 vCPUs (AMD EPYC).", "Together these used 29 vCPU-minutes."]}}